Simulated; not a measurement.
{"formula": "GaAm2SbO7", "space_group": "Imma", "property": "Bader charges", "method": {"name": "r²SCAN, with Bader's analysis of the density", "program": "our DFT code", "known_error": "In our tests on over 100 crystals, our DFT code's and VASP's mean charges of an element differed by 0.01 e in the median, and by about 0.3 e at most, in perchlorates, where our DFT code's match a calculation with all the electrons."}, "notes": ["A Bader charge is not an oxidation state: in a salt it's usually smaller, and in an alloy it also counts how the atoms share the space.", "Our own script averages the atoms' charges, and gives any maximum of the density on a bond between two like atoms of a non-metal or metalloid to those atoms.", "The values leave out spin–orbit coupling.", "The remaining notes are on the crystal's structure and ground state.", "Nearly all the compounds of Am from which the hull is built are copies of like elements' compounds, so a missing competing phase is likelier than usual.", "A partly filled 5f shell has several states in r²SCAN, and a calculation can end in one that is up to 0.1 eV per atom above the lowest, with another gap and another ranking of the magnetic orders. In our tests against measurement, r²SCAN bound trivalent americium too weakly, by about 0.8 eV for each Am atom, and tetravalent by 0.4. So it can make americium divalent where it really isn't.", "The ground state's moments on americium are the spins alone, without the orbital moments that spin–orbit coupling brings. In trivalent americium, the usual kind, the orbital moment cancels the spin, so americium may really have no moment.", "r²SCAN puts the filled 5f levels of americium too high and the empty ones too low, so the real gap may be much wider than r²SCAN's, as it was by 1.5 to 2 eV in our tests of three dioxides.", "The ground state's two gaps alone don't show whether spin–orbit coupling has inverted the bands.", "r²SCAN can choose the wrong magnetic order, or give one to a crystal that really has none."], "values": {"mean_charges_e": {"Ga": 2.01, "Am": 2.09, "Sb": 3.05, "O": -1.32}, "mean_basin_volumes_Å3": {"Ga": 7.5, "Am": 17.1, "Sb": 9.1, "O": 12.7}}, "structure": {"cell": {"a": 7.273, "b": 7.407, "c": 10.357}, "sites": [["Ga", "4c", 0.25, 0.25, 0.25], ["Am", "4a", 0, 0, 0], ["Am", "4d", 0.25, 0.25, 0.75], ["Sb", "4b", 0, 0, 0.5], ["O", "4e", 0, 0.25, 0.169], ["O", "4e", 0, 0.25, 0.5765], ["O", "4e", 0, 0.25, 0.8739], ["O", "16j", 0.201, 0.0435, 0.3751]], "relaxed_in": "r²SCAN", "starting_structure": "a guess, made by putting other elements into another crystal's structure, with its cell estimated from like compounds, by learned potentials and a fit to DFT's volumes"}, "ground_state": {"method": "r²SCAN", "program": "our DFT code", "energy_above_hull_meV_per_atom": 0, "magnetic_order": "ferromagnetic"}, "run_times": {"this_property": ["Our DFT code, r²SCAN single point with Bader charges (22 atoms, 192 k-points, spin-polarised): 36 s on 16 vCPUs (AMD EPYC)."]}}